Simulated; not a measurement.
{"formula": "AgCu2InF8", "space_group": "I-4", "property": "lattice thermal conductivity", "of": {"temperature_K": 300}, "method": {"name": "harmonic phonons by finite displacements in r²SCAN", "program": "Our DFT code for the forces and phonopy 4.13 for the interpolation, with our own scripts for the force constants and sums", "known_error": "In our tests of r²SCAN, 11 of 136 crystals with a measured structure had an imaginary mode, and in 7 crystals whose lowest mode was at 20i to 73i cm⁻¹, VASP's lay within 9 cm⁻¹ of it."}, "notes": ["Wavevectors q are in the reciprocal axes of the conventional cell.", "The remaining notes are on the crystal's structure and ground state.", "r²SCAN can choose the wrong magnetic order, or give one to a crystal that really has none."], "caution": "The crystal's structure or ground state is in some doubt; see the notes after the results.", "values": {"conductivity_W_per_m_K": null}, "structure": {"cell": {"a": 5.406, "c": 10.274}, "sites": [["Ag", "2a", 0, 0, 0], ["Cu", "2b", 0, 0, 0.5], ["Cu", "2c", 0, 0.5, 0.25], ["In", "2d", 0, 0.5, 0.75], ["F", "8g", 0.1277, 0.3004, 0.5689], ["F", "8g", 0.1917, 0.7744, 0.1952]], "relaxed_in": "r²SCAN", "starting_structure": "a calculated one from the Alexandria database"}, "ground_state": {"method": "r²SCAN", "program": "our DFT code", "energy_above_hull_meV_per_atom": 87, "magnetic_order": "ferromagnetic", "kind_of_order_is_decided_in_this_method": false}, "notes_on_the_results": {"notes": ["No conductivity was calculated, since the Boltzmann equation needs every phonon to be real.", "There are imaginary modes at 3 of the 4 wavevectors that were calculated. The lowest calculated mode is 56i cm⁻¹ at q = (1/2, 1/2, 0). It has 60% of its kinetic energy on F and 34% on Cu. F moves furthest. So the crystal would distort at 0 K, unless zero-point motion prevents it. Heat can make such a structure stable, which harmonic phonons can't show.", "The remaining notes are on the crystal's structure and ground state.", "The magnetic order is undecided, since the lowest states are too close to rank with confidence.", "Without a U, the gap in r²SCAN of a compound with moments on an open d shell can be several times too narrow."]}, "run_times": {"this_property": ["Our DFT code, r²SCAN single point, 85 runs (spin-polarised): from 50 s (12 atoms, 8×8×8 k-mesh) to 4.7 min (24 atoms, 256 k-points) on 16 vCPUs, summing to 3.6 h.", "Our DFT code, PBEsol+U single point, 6 runs (12 atoms, spin-polarised): from 12 s (75 k-points) to 43 s (245 k-points) on 4 vCPUs (Intel Xeon), summing to 2.0 min.", "Our DFT code, PBEsol+U search for the lowest filling of the orbitals, 2 runs (12 atoms, 16 k-points, spin-polarised, light settings): 10 to 50 s each on 4 vCPUs (Intel Xeon).", "Our DFT code, PBEsol+U relaxation (12 atoms, 128 k-points, spin-polarised, 6 steps): 17 s on 16 vCPUs (Intel Xeon).", "Our DFT code, PBEsol+U single point with band energies (12 atoms, 245 k-points, bands at 129 k-points, spin-polarised): 18 s on 16 vCPUs (Intel Xeon).", "Our DFT code, PBEsol+U single point with band energies (12 atoms, 245 k-points, bands at 42 k-points, spin-polarised): 32 s on 4 vCPUs (Intel Xeon).", "Our DFT code, PBEsol+U DFPT permittivity and Born charges with their ground state (12 atoms, 245 k-points, further k-points of its own for the field's response, spin-polarised): 91 s on 16 vCPUs (Intel Xeon).", "phonopy, phonon spectrum and thermal properties from given force constants (12 atoms): 6 s on 4 vCPUs (AMD EPYC).", "phonopy, phonon density of states from given force constants (12 atoms): 4 s on 4 vCPUs (AMD EPYC).", "Together these used 59 vCPU-hours."]}}